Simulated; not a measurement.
{"formula": "Mg(H2PO4)2·2H2O", "space_group": "P2_1/c", "property": "spin–orbit splittings at the band edges", "method": {"name": "r²SCAN with spin–orbit coupling", "program": "dft", "known_error": "In our tests on 11 semiconductors with no atom heavier than tellurium, r²SCAN's split-off energies were typically 5% under the measured ones (in Carrier and Wei, arXiv:cond-mat/0403409), while its gaps are usually too narrow, and its spin splittings have had only one test against measurement (Sakano et al., arXiv:1205.3005)."}, "notes": ["The bands, and so the gap, were made self-consistent with spin–orbit coupling, with no atom moved.", "The crystal has an inversion, which with time reversal keeps every level twofold, so no band's spins are split.", "Coordinates of k are in the reciprocal axes of the conventional cell.", "The remaining notes are on the crystal's structure and ground state.", "The gap in r²SCAN+rVV10 is typically 20 to 30% too narrow, by our tests."], "values": {"r²SCAN_gap_without_the_coupling_eV": 6.41, "r²SCAN_gap_with_the_coupling_eV": 6.41, "valence_top_at": "near k = (0.21, 0, −0.5)", "conduction_bottom_at": "Γ", "valence_spin_splitting_meV": 0, "valence_spin_splitting_coefficient_α_eV_Å": 0, "conduction_spin_splitting_meV": 0, "conduction_spin_splitting_coefficient_α_eV_Å": 0}, "structure": {"cell": {"a": 5.225, "b": 9.89, "c": 8.53, "beta": 123.78}, "sites": [["Mg", "2a", 0, 0, 0], ["H", "4e", 0.1164, 0.2182, 0.5046], ["H", "4e", 0.4021, 0.5759, 0.3361], ["H", "4e", 0.4153, 0.0465, 0.7287], ["H", "4e", 0.4659, 0.6125, 0.1055], ["P", "4e", 0.1019, 0.714, 0.8425], ["O", "4e", 0.0069, 0.163, 0.8519], ["O", "4e", 0.1288, 0.1614, 0.6063], ["O", "4e", 0.1246, 0.6336, 0.3622], ["O", "4e", 0.4229, 0.6471, 0.9834], ["O", "4e", 0.4681, 0.0355, 0.2036]], "relaxed_in": "r²SCAN+rVV10", "starting_structure": "a calculated one from the Materials Project"}, "ground_state": {"method": "r²SCAN+rVV10", "program": "dft", "energy_above_hull_meV_per_atom": 0, "magnetic_order": "none"}, "notes_on_the_results": {"notes": ["Without the coupling, neither edge is a threefold level that lies clear of the other bands, so no split-off energy is given."]}, "run_times": {"this_property": ["r²SCAN single point, 2 runs (42 atoms): 9 s (36 k-points) and 14 s (108 k-points) on 16 vCPUs (AMD EPYC).", "r²SCAN single point with band energies, 2 runs (42 atoms, 36 k-points): 7 s (bands at 15 k-points) and 18 s (bands at 77 k-points) on 16 vCPUs (AMD EPYC).", "r²SCAN+SOC single point with band energies (42 atoms, 36 k-points, with a search for the band edges over many further k-points): 31 s on 16 vCPUs (AMD EPYC).", "Together these used 21 vCPU-minutes."]}}